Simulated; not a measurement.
{"formula": "K3(CO3)F", "space_group": "R-3c", "property": "surface energy and band edges", "of": {"face": "(1 0 -1 4)", "termination": "K, with O at 0.87 Å beneath it as cut"}, "method": {"name": "r²SCAN on a slab, with HSE06 for the band edges that are marked so", "program": "dft", "known_error": "In our tests on ten faces, ionisation energies were on average 0.4 eV off in HSE06 and 0.8 in r²SCAN, and up to 1.1 and 1.7 too low (MgO), and seven faces' affinities 0.3 and 0.4 eV off on average, and up to 0.9 and 1.2; the surface energy is untested."}, "notes": ["The cut breaks 16.0 K–O (2.87 to 2.93 Å) and 5.3 K–F (2.58 Å) bonds per nm², for the two new faces together.", "The slab is bare and stoichiometric. A learned potential (PET-OMat) chose its cut and starting positions, from which r²SCAN relaxed it, with its middle held. A reconstruction may have been missed.", "The remaining notes are on the crystal's structure and ground state.", "The gap in r²SCAN is typically 20 to 30% too narrow, by our tests."], "structure": {"cell": {"a": 7.421, "c": 16.106}, "sites": [["K", "18e", 0.4305, 0, 0.25], ["C", "6a", 0, 0, 0.25], ["O", "18e", 0.8254, 0, 0.25], ["F", "6b", 0, 0, 0]], "relaxed_in": "r²SCAN", "starting_structure": "a measured one from the Crystallography Open Database", "slab": {"atoms": 96, "thickness_A": 20.5, "surface_cell": {"a": 7.42, "b": 10.11, "gamma": 90.0}}}, "values": {"surface_energy_J_per_m2": 0.32, "ionisation_energy_eV": 3.47, "electron_affinity_eV": -1.21, "ionisation_energy_hse06_eV": 4.38, "electron_affinity_hse06_eV": -1.5, "tensile_surface_stress_averaged_over_directions_N_per_m": 0.1, "outer_atoms_move_out_from_slab_middle_A": {"K": -0.21}}, "ground_state": {"method": "r²SCAN", "program": "dft", "energy_above_hull_meV_per_atom": 3, "magnetic_order": "none"}, "notes_on_the_results": {"notes": ["The slab's lowest empty level lies 1.3 eV below the crystal's conduction band. It isn't counted as a state of the face, since it is bound by under 0.7 eV, if at all, and so probably spreads into the vacuum."]}, "run_times": {"this_property": ["The learned potential PET-OMat, first guess at the structure, which DFT may not use (16 atoms): 18 s on 4 vCPUs (Intel Xeon).", "The learned potential PET-OMat, screening and relaxations of candidate slabs, 4 runs: from 2.3 min (at most 128 atoms, 1 face) to 16 min (at most 128 atoms, 12 faces) on 16 vCPUs (AMD EPYC), summing to 26 min.", "r²SCAN relaxation in a fixed cell, 6 runs (6 k-points, cell with vacuum): from 25 s (48 atoms, 6 steps) to 55 s (96 atoms, 4 steps) on 16 vCPUs (AMD EPYC), summing to 4.0 min.", "r²SCAN single point, 8 runs (cell with vacuum): from 8 s (64 atoms, 2 k-points) to 37 s (96 atoms, 6 k-points) on 16 vCPUs (AMD EPYC), summing to 2.7 min.", "r²SCAN single point, 4 runs: from 13 s (16 atoms, 42 k-points) to 38 s (48 atoms, 4 k-points, cell with vacuum) on 4 vCPUs, summing to 88 s.", "r²SCAN single point with band energies, 3 runs (6 k-points, cell with vacuum): from 48 s (80 atoms, bands at 17 k-points) to 94 s (96 atoms, bands at 17 k-points) on 16 vCPUs (AMD EPYC), summing to 3.6 min.", "r²SCAN single point with band energies (16 atoms, 3×3×3 k-mesh, bands at 1 k-point): 7 s on 4 vCPUs (AMD EPYC).", "HSE06 single point, 4 runs: from 8 s (16 atoms, 3×3×3 k-mesh) to 94 s (64 atoms, 4 k-points, cell with vacuum) on 16 vCPUs (AMD EPYC), summing to 3.5 min.", "Together these used 11 vCPU-hours.", "These runs were for 3 cuts of its faces together."]}}